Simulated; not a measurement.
{"formula": "Sr2VWO6", "space_group": "C2/m", "property": "electric field gradients and quadrupole couplings", "method": {"name": "r²SCAN+U (U = 1 eV on V and 3 eV on W)", "program": "dft", "known_error": "In our tests on 74 crystals, none a known magnet or with a U, 83 quadrupole couplings lay typically 10% from the measured ones, but small ones can be far off, and in four salts with nearly degenerate d orbitals Fe's Mössbauer splittings were mostly 1.6 to 3 times too large."}, "notes": ["The gradients are for atoms at rest. Vzz is the tensor's principal value of largest size. A coupling is the size of eQVzz/h, for the isotope's tabulated quadrupole moment Q (Stone, IAEA, INDC(NDS)-0833, 2021). A site's number counts its element's sites in the structure's order.", "Spin–orbit coupling is left out, which can move the gradients at and beside W. In our tests it moved some heavy elements' by next to nothing, and Bi's in Bi₂Se₃ by over half.", "We haven't compared a gradient at W with measurement, so the known error doesn't cover it.", "The gradients are those of the magnetic state, whose order, uneven filling of the orbitals or slight distortion can give a site a gradient or an asymmetry that the structure's symmetry forbids. Where it makes a site's atoms differ, the largest is given. An NQR line leaves out the hyperfine field of that order, which would split it.", "The remaining notes are on the crystal's structure and ground state.", "The crystal's structure is within 0.1 Å of space group I4/m.", "The gap in r²SCAN+U may be too narrow, but a U on Mo or W can also open a gap in a crystal that is really a metal.", "The magnetic orders were compared without spin–orbit coupling, which is strong on W, and can change which is lowest.", "r²SCAN+U can choose the wrong magnetic order, or give one to a crystal that really has none."], "caution": "The crystal's structure or ground state is in some doubt; see the notes after the results.", "values": {"sites": {"Sr": {"Vzz_1e21_V_per_m2": -1.89, "asymmetry": 0.68, "isotope": "87Sr", "quadrupole_coupling_size_MHz": 14.0, "highest_NQR_line_MHz": 2.24}, "V": {"Vzz_1e21_V_per_m2": -5.94, "asymmetry": 0.3, "Vzz_axis": "towards a neighbouring O", "isotope": "51V", "quadrupole_coupling_size_MHz": 7.47, "highest_NQR_line_MHz": 1.59}, "W": {"Vzz_1e21_V_per_m2": -3.08, "asymmetry": 0.76}, "O1": {"Vzz_1e21_V_per_m2": 3.91, "asymmetry": 0.32, "isotope": "17O", "quadrupole_coupling_size_MHz": 2.42, "highest_NQR_line_MHz": 0.712}, "O2": {"Vzz_1e21_V_per_m2": 1.73, "asymmetry": 0.36, "isotope": "17O", "quadrupole_coupling_size_MHz": 1.07, "highest_NQR_line_MHz": 0.313}, "O3": {"Vzz_1e21_V_per_m2": 3.45, "asymmetry": 0.13, "isotope": "17O", "quadrupole_coupling_size_MHz": 2.14, "highest_NQR_line_MHz": 0.639}}}, "structure": {"cell": {"a": 7.858, "b": 7.977, "c": 5.561, "beta": 135.04}, "sites": [["Sr", "4g", 0, 0.2512, 0], ["V", "2c", 0, 0, 0.5], ["W", "2d", 0, 0.5, 0.5], ["O", "4h", 0, 0.2497, 0.5], ["O", "4i", 0.2294, 0, 0.4409], ["O", "4i", 0.2794, 0, 0.998]], "relaxed_in": "r²SCAN+U (U = 1 eV on V and 3 eV on W)", "starting_structure": "a calculated one from the Alexandria database"}, "ground_state": {"method": "r²SCAN+U", "program": "dft", "energy_above_hull_meV_per_atom": 0, "magnetic_order": "antiferromagnetic"}, "notes_on_the_results": {"notes": ["By Löwdin's projections, V's d orbitals hold 3.32 electrons, and dxy + dx²−y² − (dxz + dyz)/2 − dz² is −0.55, with z along the axis of Vzz. These counts move charge from anions to cations, so they compare only between sites with like neighbours, and to about 0.03 electron. A positive imbalance makes Vzz more positive, but uneven p orbitals, which aren't counted, often outweigh it.", "The remaining notes are on the crystal's structure and ground state.", "The lowest calculated mixture of competing phases rests on the fitted energy of W, with which that metal's compounds are usually off by 0.1 eV for each of its atoms, and seldom by over 0.3. Alloys and other metal-rich compounds of W are left out in r²SCAN+U, and one of them might lower the mixture.", "The electrons with a U may settle in several states, and this is the lowest that a search found in this cell."]}, "run_times": {"this_property": ["r²SCAN+U single point with electric field gradients (20 atoms, 150 k-points, spin-polarised): 58 s on 16 vCPUs (AMD EPYC).", "r²SCAN+U single point (20 atoms, 150 k-points, spin-polarised): 56 s on 16 vCPUs (AMD EPYC).", "Together these used 30 vCPU-minutes."]}}